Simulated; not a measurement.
{"material": "amorphous Fe₆₄Hf₁₉B₁₇", "nominal_atomic_percent": {"B": 17.0, "Fe": 64.0, "Hf": 19.0}, "how_its_cells_were_made": "The learned potential PET-OMat-S 1.0 cooled 4 melts of about 100 atoms (starting temperature 3500 to 4200 K) at 98 to 110 K/ps, with its pressure corrected to DFT's, to 45% of their starting temperature, and then to 300 K in a few ps. VASP, in r²SCAN at one k-point, with collinear spin from a ferromagnetic start, then relaxed each glass's atoms and volume at 0 K. So fast a quench leaves more disorder than a real glass has, and the composition may really crystallise or unmix.", "cell": "Number 2 of 4. One cell's values scatter about the glass's.", "atoms_in_the_cell": {"B": 18, "Fe": 65, "Hf": 19}, "structure": {"method": "A learned potential's quench, relaxed in r²SCAN by VASP.", "cubic_cell_side_angstrom": 10.793, "positions_angstrom": {"B": [[3.97, 8.25, 1.21], [6.27, 7.02, 5.1], [3.92, 3.74, 5.4], [10.78, 8.36, 1.74], [3.01, 8.02, 10.48], [10.59, 4.19, 6.87], [2.8, 5.54, 1.87], [3.37, 5.4, 4.97], [1.94, 0.78, 7.85], [6.26, 0.29, 4.7], [9.14, 2.13, 4.22], [10.36, 9.52, 8.86], [6.05, 10.26, 3.15], [9.78, 9.44, 2.65], [8.79, 5.38, 1.94], [5.79, 4.92, 0.1], [7.54, 10.0, 7.63], [9.59, 2.81, 7.7]], "Fe": [[2.11, 7.7, 1.9], [2.7, 8.37, 4.3], [10.46, 6.22, 6.57], [7.83, 10.04, 1.99], [1.84, 5.94, 3.7], [3.86, 0.3, 7.36], [6.88, 6.22, 1.3], [3.71, 3.83, 0.9], [8.84, 0.26, 9.04], [4.32, 6.37, 0.59], [9.53, 0.7, 2.74], [10.29, 2.53, 5.82], [0.92, 2.68, 7.99], [7.37, 5.9, 3.56], [7.83, 2.78, 8.82], [10.54, 0.64, 7.51], [10.71, 7.41, 8.54], [8.43, 8.71, 8.93], [5.45, 8.88, 4.49], [7.32, 1.37, 3.38], [9.82, 9.99, 0.42], [8.4, 4.4, 6.81], [5.84, 2.93, 10.35], [1.49, 3.39, 10.21], [3.09, 2.59, 7.0], [0.43, 2.19, 3.68], [2.56, 10.14, 0.62], [8.39, 6.65, 5.48], [7.95, 4.3, 0.2], [10.2, 0.05, 5.0], [4.82, 9.33, 10.54], [1.45, 1.16, 5.81], [4.44, 7.03, 9.06], [5.59, 4.95, 4.99], [7.22, 9.64, 10.67], [2.79, 2.29, 4.24], [10.0, 2.37, 9.73], [8.82, 7.49, 2.57], [2.89, 1.7, 1.96], [2.27, 7.25, 8.37], [5.88, 8.86, 8.47], [5.88, 10.36, 6.49], [1.42, 3.96, 2.22], [9.93, 4.74, 8.92], [8.97, 3.21, 2.4], [0.91, 8.6, 10.4], [5.38, 2.32, 4.63], [3.09, 9.52, 8.91], [10.27, 4.27, 0.71], [3.63, 4.2, 3.32], [8.4, 6.59, 8.0], [1.95, 6.71, 5.96], [7.56, 3.48, 4.71], [3.74, 5.25, 6.92], [0.13, 6.27, 1.99], [6.12, 6.05, 7.14], [6.57, 7.19, 10.03], [6.9, 4.98, 9.07], [6.1, 8.46, 1.79], [0.88, 0.19, 9.57], [1.66, 4.02, 5.55], [9.42, 9.19, 6.81], [3.97, 9.59, 2.58], [1.49, 5.03, 7.94], [7.1, 8.21, 6.62]], "Hf": [[6.12, 0.67, 9.0], [4.25, 8.01, 6.51], [8.05, 1.58, 0.58], [10.0, 4.77, 4.2], [3.27, 1.47, 9.84], [8.0, 9.36, 4.44], [6.16, 3.75, 2.32], [4.61, 6.72, 3.22], [0.48, 1.61, 1.03], [5.75, 3.2, 7.15], [1.48, 5.95, 10.55], [10.77, 7.9, 4.34], [9.21, 6.91, 10.77], [5.26, 0.78, 1.35], [3.81, 0.04, 4.79], [3.91, 4.43, 9.24], [1.35, 9.33, 6.85], [8.01, 1.23, 6.32], [1.29, 10.33, 3.03]]}}, "density": {"method": "The volume that VASP's r²SCAN gave after the learned potential's quench.", "known_error": "Against 31 measured amorphous metals it was 3% high on average, and its root-mean-square error in a change was 9%.", "g_per_cm3": 9.53}}